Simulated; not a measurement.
{"formula": "La2Mg4RhIr", "space_group": "Amm2", "property": "surface energy and work function", "of": {"face": "(0 1 0)", "termination": "La2Mg4RhIr, with La2Mg4RhIr at 2.14 Å beneath it as cut"}, "method": {"name": "r²SCAN on a slab", "program": "dft", "known_error": "In our r²SCAN tests, work functions were 0.2 eV too low on average and up to 0.7 (37 faces of 16 crystals), and five elements' mean surface energies within 21% of measurement; compounds' are untested."}, "notes": ["The surface stress is rough: in our test on one face of a metal, it went from 0.8 to 1.9 N/m with the mesh and the thickness.", "The cut breaks 18.7 La–Mg (3.47 to 3.51 Å), 4.7 Mg–Ir (2.77 Å), 4.7 Mg–Mg (2.99 Å), 4.7 Mg–Rh (2.74 Å), 2.3 La–Ir (3.08 Å) and 2.3 La–Rh (3.21 Å) bonds per nm², for the two new faces together.", "The slab is bare and stoichiometric. A learned potential (PET-OMat) chose its cut and starting positions, from which r²SCAN relaxed it. A reconstruction may have been missed, and no other thickness was tried.", "The values leave out spin–orbit coupling."], "values": {"surface_energy_J_per_m2": 0.97, "work_function_eV": 3.15, "tensile_surface_stress_averaged_over_directions_N_per_m": 0.8, "outer_atoms_move_out_from_slab_middle_A": {"Ir": -0.32, "Mg": 0.04, "Rh": -0.16, "La": -0.05}}, "structure": {"cell": {"a": 8.328, "b": 4.288, "c": 10.283}, "sites": [["La", "2a", 0, 0, 0], ["La", "2b", 0.5, 0, 0.1169], ["Mg", "4c", 0.1947, 0, 0.7148], ["Mg", "4c", 0.3063, 0, 0.3966], ["Rh", "2a", 0, 0, 0.2681], ["Ir", "2b", 0.5, 0, 0.8313]], "relaxed_in": "r²SCAN", "starting_structure": "a calculated one from the Open Quantum Materials Database", "slab": {"atoms": 48, "thickness_A": 12.9, "surface_cell": {"a": 8.33, "b": 10.28, "gamma": 90.0}}}, "ground_state": {"method": "r²SCAN", "program": "dft", "energy_above_hull_meV_per_atom": 5, "magnetic_order": "none"}, "run_times": {"this_property": ["The learned potential PET-OMat, first guess at the structure, which DFT may not use (8 atoms): 12 s on 4 vCPUs (Intel Xeon).", "The learned potential PET-OMat, screening and relaxations of candidate slabs, 3 runs (at most 112 atoms): from 27 s (1 face) to 3.0 min (13 faces) on 16 vCPUs, summing to 4.0 min.", "r²SCAN relaxation in a fixed cell, 5 runs (cell with vacuum): from 48 s (16 atoms, 81 k-points, 5 steps) to 4.5 min (32 atoms, 36 k-points, 10 steps) on 16 vCPUs, summing to 11 min.", "r²SCAN single point, 10 runs: from 27 s (8 atoms, 1,352 k-points) to 3.6 min (48 atoms, 52 k-points, cell with vacuum) on 16 vCPUs, summing to 15 min.", "Together these used 8.0 vCPU-hours.", "These runs were for 5 cuts of its faces together."]}}